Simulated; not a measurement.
{"material": "amorphous SiO₂/largely crystalline HfO₂ with an oxide layer of 75% Ta and 25% Al", "family": "dipole layers between amorphous silica and largely crystalline hafnia", "design": {"dopant": "Al", "codopant": "Ta", "share": 75}, "added_cations_1e14_per_cm2": {"Al": 1.81, "Ta": 5.44}, "method": "Learned potentials made this structure. NEP89 quenched the two films, and PET-MAD relaxed them, and then, with every mass set to 25 u, melted the middle of the stack at 5000 K, held it at 3200 K for 4.5 ps, cooled it to 1400 K in 9 ps and then to 100 K, and relaxed it. r²SCAN at 500 eV (PAW, Γ point, dipole correction) then relaxed it for up to 12 steps, towards 0.12 eV/Å. Atoms tagged 0 stayed where the potentials put them, and those tagged 2 moved as one body. The undoped stacks' and crystalline oxides' values were calculated beforehand in the DFT code, with the same PAW files. A threshold shift is the vacuum step of a blank, which is the same stack with a layer of HfO₂, less this stack's.", "check_against_measurements": "This method missed its check: for six elements, differences between mean shifts were 0.32 V off, where 0.25 was allowed and predicting no change gives 0.44. That supports a large change's direction, and not its size. The other quantities are unchecked. Measured with Al alone, in other stacks: +40 mV for each 10¹⁴/cm² (Suarez-Segovia et al., IEEE Electron Device Letters), and +0.12 V for 0.56 nm of its oxide (Zheng et al., IEEE Transactions on Electron Devices, 2022).", "limits": "There is no silicon channel, gate metal or fixed charge, and the layer was put at the interface by hand. The potentials have no explicit long-range electrostatics. PET-MAD's energies favour large dipoles more than r²SCAN's do, so it probably exaggerates differences between layers. The slab's free faces can set its gap. The melt's height is fixed by an assumed volume for each oxide, which the added thickness mostly repeats.", "note": "This is one small glass. Its step scatters from glass to glass by 0.6 to 1.2 V, depending on the layer, so only the mean of many is a prediction. A state's shares are as the DFT code divides it among the atoms, and another division would give other shares.", "zero_of_the_shifts": "The blank only adds HfO₂ to HfO₂, which should shift nothing, yet its vacuum step lies 0.26 ± 0.05 V from that of the stack with no layer, for an unknown cause. So the zero of these shifts is unsure by about that much, and those from the blank were mostly more negative than the measured ones.", "threshold_shift_of_all_cells_V": {"mean": 0.017, "standard_error": 0.079, "cells": 126, "mean_from_the_stack_with_no_layer": 0.278}, "r2SCAN": {"vacuum_step_hafnia_less_silica_eV": -1.251, "slab_gap_eV": 3.832, "highest_filled_state_shares": {"O": 0.95, "Si": 0.0, "Hf": 0.05, "Ta": 0.0, "Al": 0.0}, "lowest_empty_state_shares": {"O": 0.39, "Si": 0.01, "Hf": 0.06, "Ta": 0.53, "Al": 0.01}, "threshold_shift_V": -0.044, "largest_force_left_eV_per_angstrom": 0.066, "dopants": {"Al": {"effective_coordination_number": 4.4, "oxygen_bond_angstrom": 1.822, "share_of_its_oxygens_on_Si": 0.0, "share_of_its_oxygens_on_Hf": 0.56}, "Ta": {"effective_coordination_number": 4.99, "oxygen_bond_angstrom": 1.946, "share_of_its_oxygens_on_Si": 0.22, "share_of_its_oxygens_on_Hf": 0.52}}, "Si_O_Si_bridges": 45, "oxygens_on_one_Si": 6, "O_O_bonds": 0}, "structure_from_the_learned_potentials": {"cell_angstrom": [10.5, 10.5, 29.0], "elements": "O O Si O O O O Si O O O Si O O O Si O Si Si O O O O O O O Si O Si Si O O O Si O O Si O Si O Si O O O O Si O O Si O Si O O O O Si O O Si O O Si Si O O Si Si O Si Si O O O O Hf O O O O O O O O O Hf Hf O Hf Hf O O Hf O Hf O O O Hf O Hf Hf O O O O O O Hf Hf O O O Hf Hf O O Hf O Hf O O Hf O O O Hf O O O O Hf Hf O Hf O O O Hf O O O O Hf Hf Ta O Ta O Al O Al O Ta O Ta O O O O Ta O O O Ta O O O O O O", "tags": "10001001100001100100101100100110101011111001100111110011100001001111001122121112221222121112211211212121222122111212121122221221111222112111212111111111111111111111111111", "positions_angstrom": [[6.37, 9.033, 9.706], [10.329, 9.98, 5.245], [3.38, 1.358, 5.948], [6.757, 5.049, 8.142], [0.834, 9.306, 9.628], [6.169, 8.656, 5.444], [4.841, 9.188, 7.627], [3.372, 8.749, 11.562], [4.695, 2.454, 12.314], [3.032, 5.545, 5.019], [8.821, 7.913, 5.32], [7.364, 7.682, 5.988], [7.902, 3.769, 6.172], [8.071, 7.059, 9.94], [3.17, 2.314, 10.149], [0.332, 0.782, 6.063], [10.494, 8.426, 7.353], [4.191, 2.094, 8.933], [10.331, 9.633, 8.442], [9.469, 2.91, 8.169], [9.469, 4.845, 10.29], [4.723, 3.605, 8.769], [5.55, 5.94, 10.221], [5.271, 0.898, 9.222], [10.488, 4.592, 6.464], [1.016, 7.548, 5.054], [10.205, 3.593, 9.504], [3.54, 8.05, 5.682], [9.413, 3.357, 6.608], [5.177, 6.364, 11.767], [10.469, 2.256, 13.053], [0.295, 0.471, 7.666], [0.045, 2.319, 10.472], [10.304, 8.426, 5.723], [3.864, 7.222, 11.509], [1.853, 0.997, 5.627], [0.411, 8.943, 11.143], [5.032, 4.943, 12.529], [3.113, 2.425, 11.761], [7.236, 3.686, 13.227], [0.439, 1.369, 11.773], [9.912, 2.078, 5.741], [6.963, 6.157, 5.684], [6.487, 3.628, 10.676], [0.979, 4.439, 8.924], [3.625, 4.202, 5.786], [1.872, 6.428, 7.185], [1.802, 8.623, 11.818], [7.693, 8.362, 9.076], [3.838, 9.477, 10.193], [5.889, 4.55, 9.436], [10.285, 10.356, 11.725], [3.558, 1.579, 7.555], [3.666, 2.724, 5.096], [2.245, 3.705, 12.364], [5.05, 9.78, 9.145], [3.794, 9.451, 12.971], [4.324, 0.111, 5.481], [2.386, 6.914, 5.701], [5.187, 4.408, 6.153], [7.48, 7.823, 7.587], [9.075, 6.302, 10.942], [4.714, 9.126, 6.025], [2.556, 3.998, 7.009], [10.095, 7.541, 11.3], [8.369, 4.869, 13.606], [5.902, 3.604, 12.219], [2.06, 1.166, 11.974], [6.7, 4.818, 6.53], [1.29, 4.928, 7.421], [8.385, 5.864, 12.33], [8.825, 9.543, 9.048], [6.345, 5.727, 23.916], [1.095, 8.481, 22.156], [3.507, 5.887, 15.94], [1.087, 5.753, 21.964], [1.324, 4.788, 17.976], [1.225, 9.308, 18.442], [6.2, 4.41, 20.384], [4.599, 8.482, 22.144], [4.597, 0.507, 21.959], [6.345, 0.476, 23.912], [8.028, 8.745, 19.029], [2.842, 5.728, 23.91], [9.848, 9.6, 22.453], [8.093, 1.764, 23.549], [2.971, 4.46, 20.288], [8.094, 7.012, 23.546], [1.125, 0.411, 19.76], [2.891, 9.759, 20.329], [6.406, 3.776, 16.939], [4.595, 1.765, 23.542], [4.594, 3.231, 22.153], [4.445, 0.642, 19.84], [2.659, 1.781, 19.827], [9.845, 8.165, 23.981], [1.206, 8.38, 14.538], [9.89, 8.364, 18.383], [6.343, 8.168, 23.968], [4.792, 5.891, 19.699], [4.595, 7.017, 23.537], [10.346, 6.926, 19.552], [6.343, 2.918, 23.977], [5.106, 1.528, 15.888], [1.091, 3.228, 22.153], [9.842, 5.723, 23.916], [8.101, 8.477, 22.156], [3.152, 8.522, 18.513], [9.84, 4.347, 22.446], [9.841, 2.916, 23.974], [4.997, 2.256, 18.672], [4.266, 10.11, 18.19], [8.034, 4.204, 19.495], [2.841, 4.349, 22.446], [10.438, 1.317, 18.438], [2.848, 8.167, 23.967], [0.085, 5.067, 16.429], [9.848, 0.475, 23.925], [9.937, 1.316, 16.488], [8.818, 4.768, 17.446], [2.842, 2.917, 23.973], [2.848, 9.6, 22.442], [8.1, 0.502, 21.968], [4.596, 5.752, 21.96], [9.875, 4.354, 20.283], [1.093, 1.764, 23.545], [2.849, 0.476, 23.91], [5.167, 7.765, 18.896], [7.756, 2.244, 19.119], [6.244, 10.187, 20.375], [3.204, 3.294, 18.536], [6.345, 4.349, 22.447], [8.091, 3.224, 22.153], [1.092, 7.014, 23.545], [9.851, 9.939, 20.281], [2.59, 2.273, 17.067], [8.092, 5.752, 21.964], [1.171, 5.586, 19.875], [2.838, 6.884, 19.675], [2.515, 2.262, 14.49], [1.09, 0.505, 21.964], [3.042, 7.64, 16.677], [6.351, 9.6, 22.442], [8.015, 0.272, 19.73], [6.388, 1.806, 17.156], [8.329, 8.464, 14.384], [3.148, 8.73, 14.619], [10.366, 0.176, 14.848], [3.336, 1.394, 15.784], [4.162, 5.067, 17.912], [6.522, 8.678, 18.091], [9.915, 4.645, 14.089], [7.036, 5.508, 16.812], [1.818, 4.968, 15.213], [6.571, 7.618, 14.645], [6.794, 0.037, 17.896], [8.06, 1.781, 16.273], [6.878, 5.852, 18.657], [3.501, 6.883, 14.264], [10.005, 8.887, 15.21], [10.201, 7.225, 16.578], [2.893, 10.233, 15.69], [0.197, 3.058, 15.853], [1.189, 3.418, 13.985], [5.253, 8.787, 15.051], [7.847, 5.755, 14.913], [5.517, 5.992, 15.584], [7.055, 7.624, 16.699], [9.452, 9.713, 16.869], [6.129, 7.224, 12.813]]}, "structure_after_r2SCAN": {"cell_angstrom": [10.5, 10.5, 29.0], "elements": "O O Si O O O O Si O O O Si O O O Si O Si Si O O O O O O O Si O Si Si O O O Si O O Si O Si O Si O O O O Si O O Si O Si O O O O Si O O Si O O Si Si O O Si Si O Si Si O O O O Hf O O O O O O O O O Hf Hf O Hf Hf O O Hf O Hf O O O Hf O Hf Hf O O O O O O Hf Hf O O O Hf Hf O O Hf O Hf O O Hf O O O Hf O O O O Hf Hf O Hf O O O Hf O O O O Hf Hf Ta O Ta O Al O Al O Ta O Ta O O O O Ta O O O Ta O O O O O O", "tags": "10001001100001100100101100100110101011111001100111110011100001001111001122121112221222121112211211212121222122111212121122221221111222112111212111111111111111111111111111", "positions_angstrom": [[6.375, 9.035, 9.703], [10.329, 9.98, 5.245], [3.38, 1.358, 5.948], [6.757, 5.049, 8.142], [0.852, 9.236, 9.597], [6.169, 8.656, 5.444], [4.841, 9.188, 7.627], [3.353, 8.671, 11.509], [4.645, 2.311, 12.272], [3.032, 5.545, 5.019], [8.821, 7.913, 5.32], [7.364, 7.682, 5.988], [7.902, 3.769, 6.172], [8.055, 7.044, 9.952], [3.128, 2.317, 10.121], [0.332, 0.782, 6.063], [10.494, 8.426, 7.353], [4.181, 2.095, 8.932], [10.331, 9.633, 8.442], [9.469, 2.91, 8.169], [9.434, 4.793, 10.287], [4.723, 3.605, 8.769], [5.563, 5.9, 10.197], [5.252, 0.892, 9.238], [10.488, 4.592, 6.464], [1.016, 7.548, 5.054], [10.206, 3.571, 9.496], [3.54, 8.05, 5.682], [9.413, 3.357, 6.608], [5.065, 6.247, 11.714], [10.351, 2.067, 12.981], [0.295, 0.471, 7.666], [0.048, 2.273, 10.424], [10.304, 8.426, 5.723], [3.78, 7.128, 11.392], [1.853, 0.997, 5.627], [0.397, 8.855, 11.1], [4.875, 4.793, 12.396], [3.057, 2.323, 11.736], [7.123, 3.603, 13.174], [0.391, 1.258, 11.687], [9.912, 2.078, 5.741], [6.963, 6.157, 5.684], [6.466, 3.553, 10.641], [0.968, 4.441, 8.924], [3.625, 4.202, 5.786], [1.872, 6.428, 7.185], [1.782, 8.573, 11.808], [7.692, 8.35, 9.081], [3.835, 9.443, 10.177], [5.901, 4.519, 9.422], [10.227, 10.257, 11.636], [3.558, 1.579, 7.555], [3.666, 2.724, 5.096], [2.177, 3.544, 12.414], [5.052, 9.773, 9.144], [3.766, 9.279, 12.958], [4.324, 0.111, 5.481], [2.386, 6.914, 5.701], [5.187, 4.408, 6.153], [7.48, 7.823, 7.587], [9.042, 6.245, 10.941], [4.714, 9.126, 6.025], [2.556, 3.998, 7.009], [10.113, 7.442, 11.27], [8.253, 4.762, 13.574], [5.816, 3.489, 12.156], [2.014, 1.044, 11.886], [6.7, 4.818, 6.53], [1.29, 4.928, 7.421], [8.356, 5.802, 12.335], [8.83, 9.528, 9.054], [6.037, 5.285, 23.771], [0.787, 8.039, 22.01], [3.332, 5.578, 15.83], [0.778, 5.311, 21.819], [1.016, 4.297, 17.887], [0.942, 8.924, 18.336], [5.877, 3.976, 20.24], [4.29, 8.041, 21.998], [4.289, 0.066, 21.814], [6.037, 0.035, 23.766], [7.667, 8.425, 18.903], [2.534, 5.286, 23.765], [9.539, 9.159, 22.308], [7.785, 1.322, 23.403], [2.654, 4.013, 20.146], [7.786, 6.57, 23.4], [0.823, 0.016, 19.632], [2.628, 9.354, 20.165], [6.171, 3.505, 16.908], [4.287, 1.323, 23.397], [4.285, 2.789, 22.008], [4.181, 0.22, 19.704], [2.368, 1.352, 19.738], [9.536, 7.723, 23.835], [0.962, 8.084, 14.389], [9.543, 8.035, 18.301], [6.034, 7.726, 23.822], [4.457, 5.415, 19.58], [4.286, 6.576, 23.392], [10.013, 6.474, 19.308], [6.034, 2.476, 23.832], [4.823, 1.236, 15.864], [0.782, 2.786, 22.007], [9.534, 5.282, 23.771], [7.792, 8.036, 22.01], [2.848, 8.07, 18.438], [9.532, 3.905, 22.3], [9.533, 2.474, 23.828], [4.65, 1.842, 18.542], [4.262, 9.489, 18.118], [7.732, 3.864, 19.382], [2.533, 3.907, 22.3], [10.018, 0.946, 18.441], [2.54, 7.725, 23.822], [-0.192, 4.778, 16.338], [9.54, 0.033, 23.78], [9.709, 1.032, 16.421], [8.576, 4.461, 17.365], [2.534, 2.475, 23.828], [2.54, 9.158, 22.297], [7.792, 0.06, 21.822], [4.288, 5.31, 21.815], [9.582, 3.931, 20.166], [0.785, 1.322, 23.4], [2.541, 0.034, 23.764], [4.836, 7.26, 18.88], [7.415, 1.924, 18.979], [5.971, 9.806, 20.227], [2.827, 2.853, 18.396], [6.036, 3.907, 22.302], [7.783, 2.782, 22.008], [0.783, 6.572, 23.399], [9.561, 9.476, 20.14], [2.152, 1.646, 17.066], [7.784, 5.31, 21.819], [0.828, 5.15, 19.734], [2.478, 6.443, 19.535], [2.354, 1.974, 14.495], [0.782, 0.064, 21.819], [2.775, 7.271, 16.577], [6.043, 9.158, 22.297], [7.763, -0.069, 19.577], [6.179, 1.544, 17.068], [8.072, 8.29, 14.37], [2.908, 8.42, 14.459], [10.186, -0.095, 14.811], [3.074, 0.983, 15.756], [3.835, 4.618, 17.756], [6.027, 8.468, 18.086], [9.766, 4.448, 14.09], [6.816, 5.256, 16.763], [1.625, 4.683, 15.203], [6.356, 7.402, 14.656], [6.592, -0.218, 17.777], [7.842, 1.513, 16.147], [6.64, 5.514, 18.61], [3.286, 6.59, 14.134], [9.789, 8.604, 15.141], [9.947, 6.942, 16.457], [2.657, 9.826, 15.65], [-0.027, 2.767, 15.76], [1.064, 3.16, 13.985], [4.982, 8.494, 15.054], [7.708, 5.59, 14.9], [5.332, 5.678, 15.472], [6.719, 7.341, 16.708], [9.232, 9.421, 16.801], [5.992, 7.042, 12.803]]}, "run_times": ["melt and quench of 2 cells with the learned potential PET-MAD, 64 runs (170 atoms): 2,696 to 5,265 s each on 4 vCPUs (AMD EPYC, Intel Xeon).", "r²SCAN relaxation, 128 runs (170 atoms): 122 to 1,030 s each on 16 vCPUs (AMD EPYC, Intel Xeon).", "HSE06 single point, 4 runs (170 atoms): 577 to 1,175 s each on 16 vCPUs (Intel Xeon)."]}